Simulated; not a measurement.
{"formula": "Mo", "space_group": "Im-3m", "property": "the elastic constants, and the bulk, shear and Young's moduli", "method": {"name": "small strains, starting from the crystal as relaxed in vdW-DF2", "program": "VASP 6.6.1", "run_in": "vdW-DF2", "as_run": ["VASP strained the relaxed crystal, in vdW-DF2."], "in_general": "The cell is strained slightly along each independent direction, its atoms are relaxed, and the elastic constants are read from the stresses, in the ground state's own method and magnetic order. The moduli are Hill's means for a dense polycrystal at 0 K. They say how a perfect crystal gives at first, and nothing of when it yields or breaks. Our DFT code, VASP or ABINIT gives the forces and stresses, and our own scripts fit the constants to them. Outside our DFT code they also relax the atoms, and they correct VASP's stress for its cutoff."}, "notes": ["VASP strained the relaxed crystal, in vdW-DF2."], "structure": {"cell": {"a": 3.227}, "sites": [["Mo", "2a", 0, 0, 0]], "relaxed_in": "vdW-DF2", "starting_structure": "a measured one from the Crystallography Open Database"}, "values": {"bulk_modulus_in_GPa": 226, "shear_modulus_in_GPa": 104, "Young's_modulus_in_GPa": 269}, "notes_on_the_results": {"notes": ["Elastic constants in GPa (atoms relaxed under strains of about 2%): C₁₁ = 400, C₁₂ = 139, C₄₄ = 88.5.", "A polycrystal, by Hill's mean: bulk modulus 226 GPa, shear modulus 104 GPa, Young's modulus 269 GPa, Poisson's ratio 0.30."]}, "run_times": {"this_calculation": ["The learned potential PET-OMat, finite-difference Hessian to precondition DFT's relaxation, 2 runs (1 atom): 1 s each on 4 vCPUs (Intel Xeon).", "VASP, vdW-DF2 relaxation in a fixed cell for the elastic constants, 2 runs (1 atom, 29×29×29 k-mesh, 1 step): 75 s to 2.6 min each on 16 vCPUs (AMD EPYC).", "Together these used 62 vCPU-minutes."]}}